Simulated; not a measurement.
{"formula": "Y3AmV4O16", "space_group": "C222", "property": "magnetic ordering temperature, exchange couplings and magnons", "method": {"name": "r²SCAN fit to collinear orders' energies, with a classical Monte Carlo", "program": "The DFT code and UppASD 6.0.2", "known_error": "Our tests had too few crystals with such spins to give its error."}, "notes": ["These values belong to the calculated collinear order, which may well not be the real one, and another order would have others.", "The couplings are from the energies of collinear orders, with the relaxed crystal held. 10 runs were made, in cells of up to 48 atoms. The k-meshes have 32 to 45 points.", "The Curie–Weiss temperature is much rougher than an ordering temperature, and can have the wrong sign where couplings compete.", "With the same couplings, quantum spins S would have mean-field and Curie–Weiss temperatures (S + 1)/S times as large as these classical ones.", "The remaining notes are on the crystal's structure and ground state.", "Nearly all the compounds of Am from which the hull is built are copies of like elements' compounds, so a missing competing phase is likelier than usual.", "A partly filled 5f shell has several states in r²SCAN, and a calculation can end in one that is up to 0.1 eV per atom above the lowest, with another gap and another ranking of the magnetic orders. In our tests against measurement, r²SCAN bound trivalent americium too weakly, by about 0.8 eV for each Am atom, and tetravalent by 0.4. So it can make americium divalent where it really isn't.", "The ground state's moments on americium are the spins alone, without the orbital moments that spin–orbit coupling brings. In trivalent americium, the usual kind, the orbital moment cancels the spin, so americium may really have no moment.", "r²SCAN puts the filled 5f levels of americium too high and the empty ones too low, so the real gap may be much wider than r²SCAN's, as it was by 1.5 to 2 eV in our tests of three dioxides.", "With spin–orbit coupling a gap in r²SCAN is usually too narrow, so it needn't be nearer the real one than the gap without.", "r²SCAN can choose the wrong magnetic order, or give one to a crystal that really has none."], "caution": "Some of these results are doubtful; see the notes after them.", "values": {"curie_temperature_K": null}, "structure": {"cell": {"a": 6.317, "b": 10.115, "c": 10.171}, "sites": [["Y", "2a", 0, 0, 0], ["Y", "4k", 0.25, 0.25, 0.2475], ["Am", "2c", 0.5, 0, 0.5], ["V", "2b", 0, 0.5, 0], ["V", "2d", 0, 0, 0.5], ["V", "4k", 0.25, 0.25, 0.7551], ["O", "8l", 0.0749, 0.3405, 0.6641], ["O", "8l", 0.0764, 0.1577, 0.8452], ["O", "8l", 0.1689, 0.094, 0.4078], ["O", "8l", 0.1729, 0.4083, 0.0915]], "relaxed_in": "r²SCAN", "starting_structure": "a guess, made by putting other elements into another crystal's structure, with its cell estimated from like compounds, by learned potentials and a fit to DFT's volumes"}, "ground_state": {"method": "r²SCAN", "program": "dft", "energy_above_hull_meV_per_atom": 2, "magnetic_order": "ferromagnetic", "kind_of_order_is_decided_in_this_method": false}, "notes_on_the_results": {"notes": ["Because of the f moments of Am, none of the figures below is given as a value.", "They are fitted to E = −Σ J e·e over pairs of unit vectors, so a positive J favours parallel spins. There are 3 couplings, out to 10.2 Å, which take in those of longer bonds. Of the couplings, 1 is too small to tell from none, and taken as none. The fit misses the energies by 0.00 meV per spin, where those energies span 0.41 meV per spin. The spins are Am 6.0 μB, by the orders' net moments. Spin–orbit coupling is left out, and the functional describes the f moments of Am badly, so what follows may be far from the truth.", "The chief couplings in meV, each with the first atom's number of such neighbours: Am–Am +0.10 (4 at 5.96 Å), −0.10 (2 at 6.32 Å).", "All of one atom's couplings add up to: Am +0.20 meV.", "Cooled in UppASD, the model ends in a spiral or canted state, 0.05 meV per spin below this order. That gain is 34.7% of the cooled state's energy. In that state the Am–Am pairs at 5.96 Å that are parallel in this order have a mean cosine of +0.50, and the Am–Am pairs at 6.32 Å that are parallel in this order have a mean cosine of −0.50.", "In a classical Monte Carlo (UppASD) the cooled state orders at 0.37 K, against 1.2 K in mean field. That state isn't the collinear order that was calculated. In one direction its order has next to no stiffness, since its layers or chains are hardly coupled or since couplings cancel, and a lone layer or chain of such spins never quite orders. So the Monte Carlo's figure is only an estimate: the temperature at which the order spreads across the finite sample that was simulated, or across one of its layers. Whether and where the real crystal orders would depend on its anisotropy and on quantum fluctuations, which are left out. The Curie–Weiss temperature is +0.78 K for these classical spins.", "The remaining notes are on the crystal's structure and ground state.", "The magnetic order is undecided, since the lowest states are too close to rank with confidence."]}, "run_times": {"this_property": ["r²SCAN single point, 10 runs (48 atoms, spin-polarised): from 56 s (32 k-points) to 2.5 min (45 k-points) on 16 vCPUs, summing to 18 min.", "UppASD, classical Heisenberg Monte Carlo temperature scan with the model's ground state (1 spin and 3 couplings per cell, supercells of some thousands of spins): 46 s on 16 vCPUs (AMD EPYC).", "Together these used 5.1 vCPU-hours."]}}